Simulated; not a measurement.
{"formula": "RuS2", "space_group": "Pa-3", "property": "relaxed structure and ground state", "method": {"name": "PBE", "program": "dft", "in_general": "The crystal is relaxed with density functional theory in a plane-wave PAW code, using PBE, a GGA functional, with spin. DFT starts from a learned potential's guess (PET-MAD or PET-OMat) where that lies near the starting structure, and from the starting structure too where the guess goes far. A few collinear magnetic orders are tried wherever a moment survives, and the relaxation keeps the starting symmetry unless such an order lowers it. All this is at 0 K, for perfectly ordered crystals, without zero-point energy, spin–orbit coupling, a Hubbard U or long-range dispersion forces."}, "values": {"volume_Å3_per_atom": 15.02, "density_g_per_cm3": 6.09, "formation_energy_eV_per_atom": -0.565, "band_gap_eV": 0.57, "least_direct_gap_eV": 0.81, "magnetic_order": "none"}, "structure": {"cell": {"a": 5.649}, "sites": [["Ru", "4a", 0, 0, 0], ["S", "8c", 0.3867, 0.3867, 0.3867]], "relaxed_in": "PBE", "starting_structure": "a measured one from the Crystallography Open Database", "before_relaxation": {"space_group": "Pa-3", "cell": {"a": 5.611}, "sites": [["Ru", "4a", 0, 0, 0], ["S", "8c", 0.3883, 0.3883, 0.3883]]}}, "measured": ["Measured at an unlisted temperature: a = 5.611 Å (Lutz et al., Acta Crystallographica C, 1990; COD 9016356). The relaxed volume is 2.0% larger. In the measured cell, the relaxed fractional coordinates put every atom within 0.02 Å of its measured place."], "notes_on_the_results": {"notes": ["Relaxed RuS₂: space group Pa-3, 12 atoms in the primitive cell, 15.02 Å³ per atom, 6.09 g/cm³", "Neighbours: Ru has 6 S at 2.36 Å [RuS₆ octahedron, angles 86 to 94°]. S has 1 S at 2.22 Å and 3 Ru at 2.36 Å. The shortest Ru–Ru distance is 3.99 Å.", "Formation energy: −0.565 eV per atom, from hcp Ru (space group P6_3/mmc) and orthorhombic S₈ (space group Fddd).", "Magnetism: no moments survive from a start with parallel spins.", "Band gap (PBE): 0.57 eV, indirect, from a point near k = (0.45, 0, 0) to Γ. The least direct gap is 0.81 eV, at Γ. Here k is in the reciprocal axes of the conventional cell."]}, "run_times": {"this_calculation": ["PBE single point, 3 runs (12 atoms): from 2 s (250 k-points) to 5 s (54 k-points, spin-polarised) on 4 vCPUs (AMD EPYC), summing to 10 s.", "PBE relaxation (12 atoms, 5×5×5 k-mesh, 4 steps): 10 s on 4 vCPUs (Intel Xeon).", "PBE single point with band energies, 3 runs (12 atoms, 128 k-points): from 2 s (bands at 13 k-points) to 10 s (bands at 59 k-points) on 4 vCPUs, summing to 14 s.", "Together these used 2.3 vCPU-minutes."]}}